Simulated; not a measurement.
{"material": "amorphous Sb₂₂Ge₈S₇₀", "family": "selector and phase-change alloys", "design": {"base": "S", "second": "Sb", "second_percent": 22, "third": "Ge", "third_percent": 8, "fourth": null, "fourth_percent": 0}, "nominal_atomic_percent": {"Ge": 8.0, "S": 70.0, "Sb": 22.0}, "method": "A learned potential (a NEP) cooled 6 melts of about 100 atoms (starting temperature 1200 K) at 0.7 K/ps, under 0.3 GPa, and another, PET-MAD, annealed them. r²SCAN+rVV10 then relaxed each glass's atoms and volume at 0 K. The melts were cooled under a load, which was chosen to bring six trial glasses near their measured densities. So fast a quench leaves more disorder than a real glass has, and the composition may really crystallise or unmix. VASP then calculated the cells in r²SCAN+rVV10 at one k-point, without spin. A cell counts as relaxed if no force is over 0.15 eV/Å. A learned potential proposes how the ions follow a strain or a field, and directions in which it slides are pinned. That can leave one cell's modulus a fifth too high. The moduli are Voigt's averages, an upper bound. Neighbours are counted within 0.4 Å of the sum of their covalent radii but not across four-membered rings, and their means are over the atoms. The mean bond length averages each kind of bond's median. The formation energy is from the elements' crystals and molecules, whose runs had their own cutoff and k-meshes, with no correction. The electrons' responses are plain r²SCAN's. The spectrum is of independent electrons on a finer mesh, with the empty bands raised by HSE06's shift. Tauc's line is fitted where α is 100,000 to 400,000 per cm. The index is at 1550 nm, from that spectrum alone. The index leaves out the defects' absorption, below the Tauc gap or under 0.25 eV in r²SCAN. A nearly gapless cell's index can be a fifth from the others'.", "check_against_measurements": {"summary": "Against measurements on chalcogenide films and glasses, this method's mean error, and its root-mean-square error in a change, were: density 3% low and 4% (32 cases, and 1 with no value); Young's modulus 14% low and 20% (32 cases); index 7% high and 11% (18 cases); dielectric constant κ 4% high and 24% (8 cases, and 2 with no value); Tauc gap 22% low and 29% (27 cases). Over amorphous materials of all sorts, they were 1% high and 2% for 50 bond lengths, and 1% high and 13% for 53 coordination numbers. Between like materials the Tauc gap did no better than predicting no change. There were too few cases to judge dielectric constant κ. No formation energy or thermal conductivity was compared.", "properties": {"density": {"bar": "met", "least_change_taken_as_resolved": "10%"}, "Young's modulus": {"bar": "missed, with an error in a change of 20%, against a bar of 13% and 44% for predicting no change", "least_change_taken_as_resolved": "22%"}, "refractive index": {"bar": "missed, with an error in a change of 11%, against a bar of 3.5% and 22% for predicting no change", "least_change_taken_as_resolved": "13%"}, "mean bond length": {"bar": "missed, with an error in a change of 2.7% among films, against a bar of 2% and 22% for predicting no change", "least_change_taken_as_resolved": "4%"}, "mean coordination number": {"bar": "missed, with an error in a change of 13% (15% among films), against a bar of 10% and 69% for predicting no change", "least_change_taken_as_resolved": "17%"}}, "failed": {"Tauc gap, between like materials": "an error in a change of 29%, against a bar of 9% and 24% for predicting no change"}}, "remarks": ["Tauc's line is fitted to the cells' mean r²SCAN spectrum of independent electrons, raised by that much, where α is 100,000 to 400,000 cm⁻¹."], "density_g_per_cm3": {"mean": 3.314, "standard_error": 0.024, "cells": 6}, "youngs_modulus_gpa": {"mean": 15.452, "standard_error": 1.22, "cells": 6}, "refractive_index": {"mean": 2.447, "standard_error": 0.019, "cells": 4}, "static_dielectric_constant": {"mean": 12.253, "standard_error": 0.186, "cells": 2}, "tauc_gap_ev": {"mean": 2.029, "standard_error": 0.089, "cells": 4}, "mean_coordination": {"mean": 2.44, "standard_error": 0.023, "cells": 6}, "mean_bond_length_angstrom": {"mean": 2.357, "standard_error": 0.004, "cells": 6}, "formation_energy_ev_per_atom": {"mean": -0.155, "standard_error": 0.003, "cells": 6}, "reuss_lower_bound_on_youngs_modulus_gpa": 12.736, "neighbours": {"Ge": {"S": {"number": 4.0, "median_distance_angstrom": 2.231}}, "S": {"Ge": {"number": 0.457, "median_distance_angstrom": 2.231}, "S": {"number": 0.543, "median_distance_angstrom": 2.047}, "Sb": {"number": 1.014, "median_distance_angstrom": 2.496}}, "Sb": {"S": {"number": 3.227, "median_distance_angstrom": 2.496}}}, "spectrum": {"note": "Near and below the gap it includes the defect states that so fast a quench leaves.", "photon_energy_ev": [1.0, 1.5, 2.0, 2.5, 3.0, 3.5, 4.0, 4.5, 5.0], "epsilon_2": [1.591, 0.882, 0.849, 1.349, 2.671, 4.772, 6.403, 7.629, 7.97]}, "notes_on_the_results": {"remarks": ["Cell 2 gave no ions' response. The learned potential, which proposes the ions' moves, kept sliding into other minima.", "Cell 3 gave no response to a field. Its gap in r²SCAN is under 0.25 eV, which is too narrow for a finite field.", "HSE06's highest filled and lowest empty levels at Γ, which may be a defect's, lie 0.87, 0.70, 0.13, 1.07 eV apart in the cells. It puts the six levels on each side of the gap 0.52 eV further apart, on average, than r²SCAN does.", "The cells' own indices are 2.446, 2.396, 2.489, 2.455, and those cells' mean density is 3.295 g/cm³."]}, "run_times": ["melt and quench on a learned NEP in LAMMPS, and an anneal on PET-MAD-S 1.6, 6 runs (100 atoms): 750 to 1,045 s each on 4 vCPUs (AMD EPYC, Intel Xeon).", "r²SCAN+rVV10 relaxation in VASP, 6 runs (100 atoms): 785 to 1,407 s each on 16 vCPUs (AMD EPYC, Intel Xeon).", "r²SCAN response to a field in VASP, 3 runs (100 atoms): 1,414 to 2,064 s each on 16 vCPUs (Intel Xeon).", "r²SCAN+rVV10 force constants in VASP, 2 runs (100 atoms): 395 to 611 s each on 16 vCPUs (Intel Xeon).", "r²SCAN+rVV10 elastic constants in VASP, 6 runs (100 atoms): 856 to 1,220 s each on 16 vCPUs (AMD EPYC, Intel Xeon).", "HSE06 levels in VASP, 4 runs (100 atoms): 134 to 1,249 s each on 16 vCPUs (AMD EPYC, Intel Xeon).", "r²SCAN optical spectrum in VASP, 4 runs (100 atoms): 411 to 889 s each on 16 vCPUs (AMD EPYC, Intel Xeon).", "r²SCAN+rVV10 force constants in VASP, with no result: 414 s on 16 vCPUs (AMD EPYC).", "r²SCAN response to a field in VASP, with no result: 71 s on 16 vCPUs (Intel Xeon)."]}